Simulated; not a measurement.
{"formula": "KMgInCl4", "space_group": "P2_1/m", "property": "band gap", "method": {"name": "HSE06, without phonons or spin–orbit coupling, but for the values that name the coupling", "program": "dft"}, "notes": ["HSE06's band edges were sought on its k-mesh, at points where the ground state's bands lie at or near their edges, and where its own levels pointed to a narrower gap. So a place that symmetry doesn't fix is usually taken from those bands, and is only rough.", "Coordinates of k are in the reciprocal axes of the conventional cell."], "structure": {"cell": {"a": 7.033, "b": 6.979, "c": 8.707, "beta": 109.08}, "sites": [["K", "2e", 0.2121, 0.25, 0.0475], ["Mg", "2e", 0.7801, 0.25, 0.2086], ["In", "2e", 0.2781, 0.25, 0.5654], ["Cl", "2e", 0.597, 0.25, 0.933], ["Cl", "2e", 0.5753, 0.25, 0.3693], ["Cl", "4f", -0.0075, 0.4965, 0.7362]], "relaxed_in": "r²SCAN+rVV10", "starting_structure": "a calculated one from the Alexandria database"}, "values": {"band_gap_eV": 4.65, "gap_type": "indirect", "valence_top_at": "zone-boundary point k = (0, 0.5, 0.5)", "conduction_bottom_at": "zone-boundary point k = (0, 0, 0.5)", "least_direct_gap_eV": 4.86, "least_direct_gap_at": "near k = (0.5, 0.42, 0)", "band_gap_with_spin_orbit_eV": 4.62}, "ground_state": {"method": "r²SCAN+rVV10", "program": "dft", "energy_above_hull_meV_per_atom": 87, "band_gap_eV": 4.12, "magnetic_order": "none"}, "notes_on_the_results": {"notes": ["The gap with spin–orbit coupling is HSE06's, less the 0.03 eV that the coupling takes from the gap in r²SCAN on this structure."], "on_the_method": {"known_error": "In our tests on ten ionic halides to which it gave 4 to 6 eV, HSE06 was 1.1 to 2.6 eV narrower than the measured band gap."}}, "run_times": {"this_property": ["HSE06 single point with band energies (14 atoms, 18 k-points, bands at 8 k-points): 29 s on 16 vCPUs (Intel Xeon).", "r²SCAN single point, 2 runs (14 atoms): 7 s (24 k-points) and 14 s (96 k-points) on 4 vCPUs (AMD EPYC).", "r²SCAN single point with band energies, 2 runs (14 atoms, 24 k-points): 4 s (bands at 38 k-points) and 8 s (bands at 77 k-points) on 16 vCPUs (AMD EPYC).", "r²SCAN single point with band energies (14 atoms, 24 k-points, bands at 23 k-points): 12 s on 4 vCPUs (AMD EPYC).", "r²SCAN+SOC single point with band energies (14 atoms, 24 k-points, with a search for the band edges over many further k-points): 15 s on 16 vCPUs (Intel Xeon).", "Together these used 17 vCPU-minutes.", "Of these, the runs added for a study of the band edges with spin–orbit coupling (methods run: r²SCAN, r²SCAN+SOC) used 9.4 vCPU-minutes.", "A calculation may also rest on runs that weren't added for it."]}}